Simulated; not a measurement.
{"formula": "Ra2MgBr6", "space_group": "P2_1/c", "property": "electric field gradients and quadrupole couplings", "method": {"name": "r²SCAN+rVV10", "program": "dft", "known_error": "In our tests on 74 crystals, 83 quadrupole couplings of various elements lay typically 10% from the measured ones, and within 25% four times in five, though small ones can be far off."}, "notes": ["The gradients are for atoms at rest. Vzz is the tensor's principal value of largest size. A coupling is the size of eQVzz/h, for the isotope's tabulated quadrupole moment Q (Stone, IAEA, INDC(NDS)-0833, 2021). A site's number counts its element's sites in the structure's order.", "We haven't compared a gradient at Ra with measurement, so the known error doesn't cover it.", "The values leave out spin–orbit coupling.", "The remaining notes are on the crystal's structure and ground state.", "Nearly all the compounds of Ra from which the hull is built are copies of like elements' compounds, so a missing competing phase is likelier than usual.", "The gap of a halide in r²SCAN+rVV10 is typically 25 to 35% too narrow, by our tests.", "With spin–orbit coupling a gap in r²SCAN+rVV10 is usually too narrow, so it needn't be nearer the real one than the gap without."], "caution": "Some of these results are doubtful; see the notes after them.", "structure": {"cell": {"a": 7.061, "b": 8.266, "c": 12.37, "beta": 123.38}, "sites": [["Ra", "4e", 0.2834, 0.0961, 0.743], ["Mg", "2a", 0, 0, 0], ["Br", "4e", 0.1728, 0.0128, 0.2509], ["Br", "4e", 0.2136, 0.7103, 0.0414], ["Br", "4e", 0.3547, 0.171, 0.0398]], "relaxed_in": "r²SCAN+rVV10", "starting_structure": "a guess, made by putting other elements into another crystal's structure, with its cell estimated from like compounds, by learned potentials and a fit to DFT's volumes"}, "values": {"sites": {"Ra": {"Vzz_1e21_V_per_m2": 7.07, "asymmetry": 0.73}, "Mg": {"Vzz_1e21_V_per_m2": 0.6, "asymmetry": 0.78, "isotope": "25Mg", "quadrupole_coupling_size_MHz": 2.88, "highest_NQR_line_MHz": 0.79}, "Br1": {"Vzz_1e21_V_per_m2": 5.26, "asymmetry": 0.86, "Vzz_axis": "at 21° to its shortest bond (to Mg)", "isotope": "79Br", "quadrupole_coupling_size_MHz": 39.3, "highest_NQR_line_MHz": 21.9}, "Br2": {"Vzz_1e21_V_per_m2": -10.3, "asymmetry": 0.62, "Vzz_axis": "at 71° to its shortest bond (to Mg)", "isotope": "79Br", "quadrupole_coupling_size_MHz": 77.0, "highest_NQR_line_MHz": 40.9}, "Br3": {"Vzz_1e21_V_per_m2": -4.78, "asymmetry": 0.71, "Vzz_axis": "at 85° to its shortest bond (to Mg)", "isotope": "79Br", "quadrupole_coupling_size_MHz": 35.7, "highest_NQR_line_MHz": 19.3}}}, "ground_state": {"method": "r²SCAN+rVV10", "program": "dft", "energy_above_hull_meV_per_atom": 8, "magnetic_order": "none"}, "notes_on_the_results": {"notes": ["By Löwdin's projections, Br1's p orbital along the axis of Vzz holds 1.84 electrons, and the two across it 1.85 each on average; Br2's p orbital along the axis of Vzz holds 1.89 electrons, and the two across it 1.82 each on average; Br3's p orbital along the axis of Vzz holds 1.84 electrons, and the two across it 1.83 each on average. These counts move charge from anions to cations, so they compare only between sites with like neighbours, and to about 0.03 electron. In our tests an imbalance of under 0.2 electron followed the gradient poorly.", "Where the asymmetry is near 1, Vzz's sign and axis say little."]}, "run_times": {"this_property": ["r²SCAN+rVV10 single point with electric field gradients (18 atoms, 72 k-points): 39 s on 16 vCPUs (Intel Xeon).", "r²SCAN+rVV10 single point (18 atoms, 72 k-points): 31 s on 16 vCPUs (Intel Xeon).", "Together these used 19 vCPU-minutes."]}}